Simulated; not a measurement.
{"formula": "Mg2ZrZn9", "space_group": "R-3m", "property": "Bader charges", "method": {"name": "r²SCAN, with Bader's analysis of the density", "program": "our DFT code", "known_error": "In our tests on over 100 crystals, our DFT code's and VASP's mean charges of an element differed by 0.01 e in the median, and by about 0.3 e at most, in perchlorates, where our DFT code's match a calculation with all the electrons."}, "notes": ["Sites are numbered by element in the order of the structure's list, and are given only where an element's atoms differ by 0.05 e or more.", "A Bader charge is not an oxidation state: in a salt it's usually smaller, and in an alloy it also counts how the atoms share the space.", "Our own script averages the atoms' charges, and gives any maximum of the density on a bond between two like atoms of a non-metal or metalloid to those atoms.", "Electrons between the atoms, as in an electride, count as an atom's unless the density has a maximum there."], "structure": {"cell": {"a": 5.143, "c": 24.642}, "sites": [["Mg", "6c", 0, 0, 0.1401], ["Zr", "3a", 0, 0, 0], ["Zn", "3b", 0, 0, 0.5], ["Zn", "6c", 0, 0, 0.3332], ["Zn", "18h", 0.1648, 0.8352, 0.2497]], "relaxed_in": "r²SCAN", "starting_structure": "a calculated one from the Alexandria database"}, "values": {"mean_charges_e": {"Mg": 1.57, "Zr": 1.37, "Zn": -0.5}, "charges_of_unlike_sites_e": {"Zn1": -0.74, "Zn2": -0.29, "Zn3": -0.53}, "mean_basin_volumes_Å3": {"Mg": 6.5, "Zr": 17.2, "Zn": 17.5}}, "ground_state": {"method": "r²SCAN", "program": "our DFT code", "energy_above_hull_meV_per_atom": 47, "magnetic_order": "none"}, "repeats": [{"of": "Bader's analysis", "report": ["The program critic2 divided VASP's r²SCAN density of our DFT code's structure among the atoms by Bader's method.", "Bader charges, in e, as each element's mean: Mg +1.53, Zr +1.36 and Zn −0.49.", "Where an element's atoms differ, their charges by site are: Zn1 −0.69, Zn2 −0.29 and Zn3 −0.53."]}], "run_times": {"this_property": ["Our DFT code, r²SCAN single point with Bader charges (12 atoms, 500 k-points): 27 s on 4 vCPUs (AMD EPYC)."]}}